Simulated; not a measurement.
{"formula": "Ra2MnGe2O7", "space_group": "P-42_1m", "property": "magnetic ground state among collinear orders", "method": {"name": "r²SCAN+U (U = 1.7 eV on Mn)", "program": "dft", "known_error": "On oxides and halides with a U in our tests, it told rightly whether a magnet has a net moment or is an antiferromagnet in 158 of 184, missed measured ordered moments by 0.3 μB on average, and gave an order to 10 of 11 that really have none."}, "notes": ["The moments are spins alone, and a site's is that within a sphere whose radius is about 0.4 of its atom's shortest bond.", "The values with spin–orbit coupling rest on a further run, with no atom moved and the spins started along c. All the others leave it out.", "Nearly all the compounds of Ra from which the hull is built are copies of like elements' compounds, so a missing competing phase is likelier than usual.", "In our tests on oxides of divalent Mn or Ni, the gap in r²SCAN with a U was mostly too narrow, by up to 1.8 eV."], "caution": "Some of these results are doubtful; see the notes after them.", "values": {"magnetic_order": "antiferromagnetic", "kind_of_order_is_decided_in_this_method": true, "net_moment_μB_per_formula_unit": 0.0, "site_moments_μB": {"Mn": [4.09, -4.09]}, "with_spin_orbit": {"sizes_of_spin_moments_μB": {"Mn": 4.09}}, "without_it_on_the_same_k_points": {"sizes_of_spin_moments_μB": {"Mn": 4.09}}, "list_of_orders": [{"order": "spins opposed in all of the Mn–Mn pairs at 5.66 Å and all at 6.10 Å", "energy_meV_per_magnetic_atom": -2.0}, {"order": "the ground state's order (spins opposed in none of the Mn–Mn pairs at 5.66 Å and all at 6.10 Å)", "energy_meV_per_magnetic_atom": -2.0}, {"order": "spins opposed in all of the Mn–Mn pairs at 5.66 Å and half at 6.10 Å", "energy_meV_per_magnetic_atom": -1.1}, {"order": "spins opposed in none of the Mn–Mn pairs at 5.66 Å and half at 6.10 Å", "energy_meV_per_magnetic_atom": -1.1}, {"order": "parallel spins", "energy_meV_per_magnetic_atom": 0}]}, "structure": {"cell": {"a": 8.624, "c": 5.659}, "sites": [["Ra", "4e", 0.1654, 0.6654, 0.4916], ["Mn", "2a", 0, 0, 0], ["Ge", "4e", 0.3619, 0.8619, 0.0402], ["O", "2c", 0, 0.5, 0.8476], ["O", "4e", 0.3617, 0.8617, 0.7352], ["O", "8f", 0.0775, 0.1911, 0.8164]], "relaxed_in": "r²SCAN+U (U = 1.7 eV on Mn)", "starting_structure": "a guess, made by putting other elements into another crystal's structure, with its cell estimated from like compounds, by learned potentials and a fit to DFT's volumes"}, "ground_state": {"method": "r²SCAN+U", "program": "dft", "energy_above_hull_meV_per_atom": 0}, "notes_on_the_results": {"notes": ["By their coarse meshes of k-points, the list's energies can be several meV off.", "Spins are parallel out to 5.66 Å, and opposed in all of the Mn–Mn pairs at 6.10 Å and in all at 8.32 Å. The spins form alternating (100) layers, 4.3 Å apart.", "This is the lowest state found from six collinear starts. The list's distances and energies, per Mn, are from rougher runs with fewer k-points, on the structure relaxed from parallel spins. With the full k-points, and relaxed only where that promised a gain, this state lies 2.0 meV per Mn below parallel spins. Relaxing this order promised next to no gain, so its structure is the one to which the parallel start relaxed. The list leaves out further states, from 0.0 up."]}}